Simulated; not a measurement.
{"formula": "Sc4CSe3", "space_group": "I4/mmm", "property": "relaxed structure and formation energy", "method": {"name": "r²SCAN", "program": "dft", "known_error": "On compounds other than oxides and halides in our tests, it missed measured formation enthalpies by 0.06 eV per atom and volumes by 1.6% on average. Its competing phases and elements may have used any of our builds. Put on one zero, their energies agreed within 0.13 meV per atom in nine of ten, but about one magnetic run in fifty ended in another state."}, "notes": ["The hull is built from a list of measured and predicted phases of these elements, in the same method. Most of those were relaxed by a learned potential and then loosely by DFT, which in a few left the potential's cell as it was.", "In our tests the cohesive energies of 22 transition metals missed by 0.4 eV per atom on average, and a compound carries its elements' errors in proportion.", "The states at the Fermi level are averaged over about 0.1 eV.", "A label such as Sc1 counts that element's sites, in the structure's order.", "The formation energy is relative to hcp Sc (ferromagnetic in r²SCAN, unlike the real metal; the moments lower that metal by about 40 meV per Sc atom), graphite and trigonal Se."], "structure": {"cell": {"a": 5.283, "c": 10.77}, "sites": [["Sc", "4c", 0, 0.5, 0], ["Sc", "4e", 0, 0, 0.2028], ["C", "2a", 0, 0, 0], ["Se", "2b", 0, 0, 0.5], ["Se", "4d", 0, 0.5, 0.25]], "relaxed_in": "r²SCAN", "before_relaxation": {"source": "a guess, made by putting other elements into a structure that a learned potential had relaxed, and scaling its cell", "space_group": "I4/mmm", "cell": {"a": 5.268, "c": 10.634}, "sites": [["Sc", "4c", 0, 0.5, 0], ["Sc", "4e", 0, 0, 0.2159], ["C", "2a", 0, 0, 0], ["Se", "2b", 0, 0, 0.5], ["Se", "4d", 0, 0.5, 0.25]]}}, "values": {"formation_energy_eV_per_atom": -1.516, "energy_above_hull_meV_per_atom": 113, "cohesive_energy_eV_per_atom": 5.43, "band_gap_eV": 0.0, "states_at_fermi_level_per_eV_per_atom": 0.46, "unenhanced_sommerfeld_coefficient_mJ_per_K2_per_mol_of_atoms": 1.09, "density_g_per_cm3": 4.74, "volume_Å3_per_atom": 18.79, "magnetic_order": "none", "dimensions_of_bonding": 3, "is_polar": false, "nearest_neighbours_Å": {"Sc–C": 2.18, "Sc–Se": 2.64}, "neighbours": {"Sc1": "2 C at 2.64 Å, 4 Se (2 at 2.64 and 2 at 2.69 Å) and 4 Sc at 3.43 Å [ScC₂Se₄ octahedron]", "Sc2": "1 C at 2.18 Å, 5 Se (4 at 2.69 and 1 at 3.20 Å) and 4 Sc at 3.43 Å [ScCSe₅ octahedron, uneven bonds, angles 79 to 101°]", "C": "6 Sc (2 at 2.18 and 4 at 2.64 Å, the nearest two 180° apart)", "Se1": "6 Sc (4 at 2.64 and 2 at 3.20 Å)", "Se2": "6 Sc at 2.69 Å"}, "lowest_mixture_of_other_formulas": [{"formula": "Sc6CSe5", "space_group": "C2/m", "share_of_atoms": 0.75, "formation_energy_eV_per_atom": -1.71, "structure_is_by_analogy": true}, {"formula": "Sc2CSe", "space_group": "P6_3/mmc", "share_of_atoms": 0.25, "formation_energy_eV_per_atom": -1.387, "structure_is_from": "OQMD"}], "energy_above_that_mixture_meV_per_atom": 113}, "notes_on_the_results": {"notes": ["DFT reaches this structure both by itself and after a learned potential has taken the relaxation's first steps. No distortion of lower symmetry was looked for, except any that an order of spins or orbitals brings, so the crystal may be unstable against one.", "Through its 2 C and 4 Se, Sc1 shares edges with 12 Sc, and corners with 6 Sc (Sc–Se/C–Sc 180°). Through its 1 C and 5 Se, Sc2 shares edges with 12 Sc, and corners with 6 Sc (Sc–C/Se–Sc 158 to 180°).", "Another structure of this formula, one from Alexandria in space group Cmmm, lies 94 meV per atom below the crystal. That structure has a formation energy of −1.610 eV per atom and 18.5 Å³ per atom, and is listed with 8 atoms in its primitive cell. On its own mesh of k-points, that structure's gap is zero in r²SCAN.", "No lower state came from starting with parallel or opposed spins."]}, "run_times": {"relaxation_and_ground_state": ["The learned potential PET-MAD, first guess at the structure, which DFT may not use (8 atoms): 9 s on 4 vCPUs (Intel Xeon).", "r²SCAN single point, 13 runs: from 8 s (8 atoms, 200 k-points, light settings) to 40 s (8 atoms, 200 k-points, spin-polarised, light settings) on 4 vCPUs (Intel Xeon), summing to 4.0 min.", "r²SCAN single point (16 atoms, 128 k-points, spin-polarised, light settings): 6 s on 16 vCPUs (AMD EPYC).", "r²SCAN relaxation, 2 runs (8 atoms, 5 steps): 17 s (5×5×5 k-mesh) and 24 s (245 k-points) on 4 vCPUs (Intel Xeon).", "r²SCAN single point with band energies (8 atoms, 288 k-points, bands at 153 k-points): 27 s on 4 vCPUs (Intel Xeon).", "Together these used 23 vCPU-minutes."]}}